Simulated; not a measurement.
{"formula": "CsC4O3N2H4I", "space_group": "P-1", "property": "orbital make-up of the electronic states", "method": {"name": "r²SCAN, with Löwdin's projections of the states", "program": "our DFT code", "known_error": "In our tests on 61 crystals, our DFT code and VASP agreed within 0.05 eV on a centre and 1 point on a share nine times in ten, but another choice of orbitals often changes a share by 10 to 60% of itself, and typically moves a centre by 0.1 eV, or by 0.3 for an early metal's d and 0.7 for a metal's p."}, "notes": ["Our DFT code projects the states on free atoms' orbitals, made orthogonal by Löwdin's method, and our own script averages over energy, so counts and shares are approximate.", "A shell's centre is the mean energy of the middle 80% of its filled states, over all its element's atoms, and its marks are the means around their 10% and 90% points. Its count includes its share of the bonds, so a formally empty shell has one too.", "Energies are from the valence-band top, and states are counted down to −12 eV, or −17 for Cs 5p. A shell may have gaps between its marks, so its centre is a mean and needn't be a level. Weight in a distant band can pull a mark far out, and the centre too.", "The shares of the highest filled and the lowest empty state are means over any states that are degenerate with them. Those within 0.3 eV can differ, since a flatter band nearby can outweigh that state.", "The rest of the states lies in shells that aren't named, such as most elements' outer s, or in no orbital, as between the atoms. Most metals' empty p shells aren't projected on, so their neighbours' counts and shares take in part of that weight.", "The empty d shell of Cs isn't projected on, so the other atoms' shares take in part of that weight.", "These states are calculated without spin–orbit coupling, which would split Cs 5p and I 5p.", "The remaining notes are on the crystal's structure and ground state.", "The gap in r²SCAN is typically 20 to 30% too narrow, by our tests.", "With spin–orbit coupling a gap in r²SCAN is usually too narrow, so it needn't be nearer the real one than the gap without."], "caution": "Some of these results are doubtful; see the notes after them.", "structure": {"cell": {"a": 7.363, "b": 7.589, "c": 9.414, "alpha": 110.54, "beta": 101.26, "gamma": 95.92}, "sites": [["Cs", "2i", 0.1745, 0.4053, 0.289], ["C", "2i", 0.2413, 0.9198, 0.6582], ["C", "2i", 0.33, 1.0003, 0.8307], ["C", "2i", 0.359, 0.2279, 0.6487], ["C", "2i", 0.3866, 0.2132, 0.9063], ["O", "2i", 0.1521, 0.7568, 0.5882], ["O", "2i", 0.393, 0.3219, 0.5721], ["O", "2i", 0.4291, 0.2981, 0.0491], ["N", "2i", 0.2764, 0.037, 0.5801], ["N", "2i", 0.3973, 0.3097, 0.8097], ["H", "2i", 0.2411, 0.9489, 0.8935], ["H", "2i", 0.233, 0.9807, 0.4596], ["H", "2i", 0.4538, 0.454, 0.8598], ["H", "2i", 0.4603, 0.9427, 0.8461], ["I", "2i", 0.1328, 0.8417, 0.1605]], "relaxed_in": "r²SCAN", "starting_structure": "a measured one from the Crystallography Open Database"}, "values": {"filled_shells": {"Cs 5p": {"electrons_per_atom": 6.0, "centre_eV": -6.97, "lower_mark_eV": -7.5, "upper_mark_eV": -6.1}, "C 2p": {"electrons_per_atom": 2.1, "centre_eV": -6.82, "lower_mark_eV": -10.3, "upper_mark_eV": -4.2}, "O 2p": {"electrons_per_atom": 4.6, "centre_eV": -4.13, "lower_mark_eV": -7.5, "upper_mark_eV": -1.7}, "N 2p": {"electrons_per_atom": 3.5, "centre_eV": -6.37, "lower_mark_eV": -11.3, "upper_mark_eV": -2.3}, "H 1s": {"electrons_per_atom": 0.6, "centre_eV": -7.14, "lower_mark_eV": -10.4, "upper_mark_eV": -4.1}, "I 5p": {"electrons_per_atom": 5.7, "centre_eV": -0.35, "lower_mark_eV": -0.6, "upper_mark_eV": -0.1}}, "shares_within_0.3_eV_of_the_valence_band_top_percent": {"I 5p": 95, "N 2p": 1, "O 2p": 1, "the rest": 2}, "shares_within_0.3_eV_of_the_conduction_band_bottom_percent": {"C 2p": 54, "O 2p": 32, "H 1s": 9, "I 5p": 1, "the rest": 4}, "shares_of_the_highest_filled_state_percent": {"I 5p": 97, "the rest": 2}, "shares_of_the_lowest_empty_state_percent": {"C 2p": 53, "O 2p": 31, "H 1s": 10, "I 5p": 1, "the rest": 6}}, "ground_state": {"method": "r²SCAN", "program": "our DFT code", "energy_above_hull_meV_per_atom": 79, "magnetic_order": "none"}, "notes_on_the_results": {"notes": ["What a shell has below the lowest energy that is counted, as in the 2s bands of N, O and F, is left out, so its count can be short. That limit may run through a band here, so the marks and centres of C 2p, N 2p and H 1s may depend on it.", "The highest energy at which Cs 5p holds most of the states is −6.84 eV, with no empty range between that and the next filled states."]}, "run_times": {"this_property": ["Our DFT code, r²SCAN single point with density of states (30 atoms, 48 k-points, 448-point k-mesh for the density of states): 72 s on 16 vCPUs (AMD EPYC)."]}}